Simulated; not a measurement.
{"formula": "BaSeO3", "space_group": "Pnma", "property": "band gap under pressure", "method": {"name": "r²SCAN, from cells of slightly less and more volume with the shape and atoms relaxed, at 0 K", "program": "dft", "known_error": "In our tests of r²SCAN on nine mostly stiff crystals without moments, the gap's dE/d ln V was on average 1.0 eV from the measured one and its dE/dP 7 meV per GPa, though a soft crystal's error per GPa can be many times that."}, "notes": ["The remaining notes are on the crystal's structure and ground state.", "The gap in r²SCAN is typically 20 to 30% too narrow, by our tests."], "caution": "Some of these results are doubtful; see the notes after them.", "structure": {"cell": {"a": 13.129, "b": 5.657, "c": 4.711}, "sites": [["Ba", "4c", 0.1461, 0.25, 0.0324], ["Se", "4c", 0.419, 0.25, 0.9977], ["O", "4c", 0.4408, 0.25, 0.6417], ["O", "8d", 0.1616, 0.5169, 0.5361]], "relaxed_in": "r²SCAN", "starting_structure": "a calculated one from the Alexandria database"}, "values": {"gap_slope_with_pressure_meV_per_GPa": -18.1, "gap_slope_with_log_volume_eV": 0.88, "least_direct_gap_slope_with_log_volume_eV": 0.82, "hydrostatic_bulk_modulus_GPa": 48.3}, "ground_state": {"method": "r²SCAN", "program": "dft", "energy_above_hull_meV_per_atom": 0, "band_gap_eV": 4.53, "magnetic_order": "none"}, "notes_on_the_results": {"notes": ["With 2% less and more volume (steps of 0.02 in ln V), and the shape and atoms relaxed, the pressure changes by +1.02 and −0.91 GPa, which is a bulk modulus of 48.3 GPa. Each 1% of volume changes a by 0.45%, b by 0.29% and c by 0.26%.", "The r²SCAN gap changes by −18 meV when squeezed and by +17 meV when stretched, so dE/d ln V is 0.88 eV and dE/dP is −18.1 meV per GPa.", "The least direct gap changes by −17 meV when squeezed and by +16 meV when stretched, so its dE/d ln V is 0.82 eV and its dE/dP is −17.0 meV per GPa.", "A slope of under 1 eV in the volume is within the method's error, so even its sign is unsure."]}, "run_times": {"this_property": ["r²SCAN relaxation in a fixed cell, 6 runs (20 atoms, 120 k-points): from 14 s (2 steps) to 27 s (6 steps) on 16 vCPUs (AMD EPYC), summing to 2.1 min.", "r²SCAN single point with band energies, 3 runs (20 atoms, 24 k-points, bands at 39 k-points): 8 to 10 s each on 16 vCPUs (AMD EPYC), summing to 26 s.", "Together these used 40 vCPU-minutes."]}}